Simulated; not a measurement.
{"formula": "Nb14RhGa", "space_group": "Cmmm", "property": "relaxed structure and formation energy", "method": {"name": "r²SCAN", "program": "dft", "known_error": "On alloys and other crystals with few anions or none in our tests, it missed measured formation enthalpies by 0.05 eV per atom and volumes by 1.5% on average. Its competing phases and elements may have used any of our builds. Put on one zero, their energies agreed within 0.13 meV per atom in nine of ten, but about one magnetic run in fifty ended in another state."}, "notes": ["A learned potential took the relaxation's first steps, and DFT finished it. No distortion of lower symmetry was looked for, except any that an order of spins or orbitals brings, so the crystal may be unstable against one.", "The hull is built from a list of measured and predicted phases of these elements, in the same method. Most of those were relaxed by a learned potential and then loosely by DFT, which in a few left the potential's cell as it was.", "In our tests the cohesive energies of 22 transition metals missed by 0.4 eV per atom on average, and a compound carries its elements' errors in proportion.", "The states at the Fermi level are averaged over about 0.1 eV.", "A label such as Nb1 counts that element's sites, in the structure's order.", "The formation energy is relative to bcc Nb, fcc Rh and α-Ga.", "Our list of phases has no other structure of this formula, so none was compared."], "structure": {"cell": {"a": 6.693, "b": 9.161, "c": 9.147}, "sites": [["Nb", "2a", 0, 0, 0], ["Nb", "2b", 0.5, 0, 0], ["Nb", "4e", 0.25, 0.25, 0], ["Nb", "4f", 0.25, 0.25, 0.5], ["Nb", "8n", 0, 0.2451, 0.2577], ["Nb", "8o", 0.2578, 0, 0.2545], ["Rh", "2c", 0.5, 0, 0.5], ["Ga", "2d", 0, 0, 0.5]], "relaxed_in": "r²SCAN", "before_relaxation": {"source": "a calculated one from the Alexandria database", "space_group": "Cmmm", "cell": {"a": 6.739, "b": 9.239, "c": 9.179}, "sites": [["Nb", "2a", 0, 0, 0], ["Nb", "2b", 0.5, 0, 0], ["Nb", "4e", 0.25, 0.25, 0], ["Nb", "4f", 0.25, 0.25, 0.5], ["Nb", "8n", 0, 0.2452, 0.2569], ["Nb", "8o", 0.2577, 0, 0.2538], ["Rh", "2c", 0.5, 0, 0.5], ["Ga", "2d", 0, 0, 0.5]]}}, "values": {"formation_energy_eV_per_atom": -0.117, "energy_above_hull_meV_per_atom": 43, "cohesive_energy_eV_per_atom": 6.26, "band_gap_eV": 0.0, "states_at_fermi_level_per_eV_per_atom": 0.87, "unenhanced_sommerfeld_coefficient_mJ_per_K2_per_mol_of_atoms": 2.05, "density_g_per_cm3": 8.72, "volume_Å3_per_atom": 17.53, "magnetic_order": "none", "dimensions_of_bonding": 3, "is_polar": false, "nearest_neighbours_Å": {"Nb–Rh": 2.77, "Nb–Nb": 2.78, "Nb–Ga": 2.83}, "neighbours": {"Nb1, Nb2 and Nb3": "14 Nb (8 at 2.84 to 2.90 and 6 at 3.26 to 3.35 Å)", "Nb4": "10 Nb (4 at 2.78, 4 at 3.21 and 2 at 3.35 Å), 2 Ga at 2.84 Å and 2 Rh at 2.84 Å", "Nb5": "12 Nb (8 at 2.78 to 2.89 and 4 at 3.26 to 3.35 Å), 1 Ga at 3.15 Å and 1 Rh at 3.22 Å", "Nb6": "1 Rh at 2.77 Å, 12 Nb at 2.83 to 3.45 Å and 1 Ga at 2.83 Å", "Rh": "12 Nb (4 at 2.77, 4 at 2.84 and 4 at 3.22 Å)", "Ga": "12 Nb (4 at 2.83, 4 at 2.84 and 4 at 3.15 Å)"}, "shortest_distances_of_other_pairs_Å": {"Rh–Ga": 3.35}, "lowest_mixture_of_other_formulas": [{"formula": "Nb15Rh", "space_group": "Pm-3m", "share_of_atoms": 0.643, "formation_energy_eV_per_atom": -0.09, "structure_is_by_analogy": true}, {"formula": "Nb8Rh", "space_group": "I4/mmm", "share_of_atoms": 0.201, "formation_energy_eV_per_atom": -0.157, "structure_is_from": "OQMD"}, {"formula": "Nb3Ga2", "space_group": "P4/mbm", "share_of_atoms": 0.156, "formation_energy_eV_per_atom": -0.449, "structure_is_from": "the Materials Project"}], "energy_above_that_mixture_meV_per_atom": 43}, "notes_on_the_results": {"notes": ["No lower state came from starting with parallel or opposed spins."]}, "run_times": {"relaxation_and_ground_state": ["The learned potential PET-MAD, first guess at the structure, which DFT may not use (16 atoms): 15 s on 4 vCPUs (AMD EPYC).", "r²SCAN single point, 3 runs (16 atoms): from 24 s (144 k-points, light settings) to 31 s (32 k-points, spin-polarised) on 4 vCPUs (Intel Xeon), summing to 80 s.", "r²SCAN single point, 10 runs: from 9 s to 39 s (both of those: 16 atoms, 144 k-points, spin-polarised, light settings) on 16 vCPUs, summing to 3.2 min.", "r²SCAN relaxation, 2 runs (16 atoms): 29 s (144 k-points, 7 steps) and 32 s (768 k-points, 5 steps) on 16 vCPUs.", "r²SCAN single point with band energies (16 atoms, 144 k-points, bands at 140 k-points): 32 s on 16 vCPUs (Intel Xeon).", "Together these used 83 vCPU-minutes."]}}